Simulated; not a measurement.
{"molecule": "Zr(OH)4", "what": "The cross section and rate for the ionisation of tetrahydroxozirconium by electrons, with its polarisability, in the gas", "formula": "H4O4Zr", "ligands": {"OH": "hydroxo"}, "about": "Each species is calculated as one molecule in vacuum, in its lowest form found. Molecules are chosen to fill series, and some have never been made.", "series": ["The ions of M(OH)4, in the gas", "The ions of Zr(OH)3X, in the gas", "The ions of ZrX4, in the gas", "The ions of ZrF₄₋ₙ(OH)ₙ, in the gas", "The ions of ZrCl₄₋ₙ(OH)ₙ, in the gas", "The ions of Zr(NMe2)₄₋ₙ(OH)ₙ, in the gas", "The ions of Zr(OH)ₙ, in the gas"], "method": {"structure": "The lowest form found of the neutral, a singlet, from starts that the learned potential OrbMol-v2 proposed. It was relaxed in ωB97X-D3(BJ), in PySCF.", "cross_section": "The binary-encounter-Bethe (BEB) model of Kim and Rudd (Phys. Rev. A 50, 3954), a formula with no fitted constant, on the binding and kinetic energies of Hartree–Fock orbitals from PySCF 2.15.1. Those are in def2-TZVP. The level with the largest share (99%) of the orbital that ωB97X-D3(BJ)'s ion lacks is moved to ωB97M-V's vertical ionisation energy, as is any that lies above that, and the others keep Hartree–Fock's energies, which are often too deep. The rates depend strongly on those levels, so they're rougher than the peak. It's the total over all the ions that a collision gives, but leaves out excitation followed by autoionisation. Orbitals of like energies are listed together. Atoms beyond Ne have that basis uncontracted, and SBKJC core potentials, after Huo and Kim (Chem. Phys. Lett. 319, 576). Ionisation from those cores is left out.", "on_G₀W₀'s_levels": "The same sum, on ωB97X-D3(BJ)'s orbitals in that basis, with their binding energies from PySCF's G₀W₀ (density-fitted, by analytic continuation), and with no level moved. Each estimates a band of the photoelectron spectrum, without spin–orbit coupling, though beyond about 20 eV a real band often breaks up into satellites. Levels that DFT puts deeper than 40 eV only keep DFT's energies, and are marked so. A level's make-up is Löwdin's, in the free atoms' orbitals.", "dipole_and_polarisability": "ωB97M-V without its VV10 term, in PySCF, with all electrons in x2c-TZVPPall and diffuse functions. The polarisability is the electronic part alone, from the dipole in small static fields."}, "checks_against_measurements": ["On 1 measured peak cross section of a transition metal's compound, BEB on Hartree–Fock's levels is off by 0.30 Å² (2.0%), but that is too few to judge. BEB on G₀W₀'s levels is off by 9.7%.", "The rates, and the cross sections away from the peak, aren't checked.", "On 23 measured first photoelectron bands of transition metals' compounds (mostly closed shells), G₀W₀ is off by a mean of 0.25 eV (2.6%) and at most 0.7 eV, which passes the limit of 5% that was set beforehand. Their deeper levels aren't checked.", "On 16 measured polarisabilities (of hydrides, halides, three metallocenes and OsO4), ωB97M-V is off by a mean of 0.31 Å³ (3.6%), which passes the limit of 6% that was set beforehand, as do its trends. It had no case like this one, so this counts as unchecked."], "vertical_ionisation_energy_eV": {"ωB97M-V": 11.06, "PBE0-D3(BJ)": 10.51, "r²SCAN-D4": 10.05, "B2GP-PLYP-D3(BJ)": 11.06, "CCSD(T)": 11.18}, "Hartree–Fock_orbitals_[binding_eV,kinetic_eV,electrons]": [[12.8, 60.1, 6, "moved to the ionisation energy"], [13.4, 56.0, 6], [14.1, 52.8, 4], [18.1, 54.8, 8], [34.2, 73.5, 6], [34.9, 73.9, 2], [42.4, 42.1, 6], [69.2, 27.8, 2], [558.6, 794.4, 8]], "BEB_cross_section_Å²": {"12 eV": 0.193, "15 eV": 1.13, "20 eV": 3.3, "30 eV": 6.74, "50 eV": 9.98, "70 eV": 11.2, "100 eV": 11.4, "200 eV": 9.79, "500 eV": 6.11, "1000 eV": 3.79}, "its_peak": {"eV": 92, "Å²": 11.4}, "BEB_rate_coefficient_for_Maxwellian_electrons_m³_per_s": {"kT = 2 eV": {"value": 1.6e-16, "with_the_methods'_highest_and_lowest_ionisation_energies": [1.5e-16, 2.6e-16]}, "kT = 3 eV": {"value": 1.6e-15, "with_the_methods'_highest_and_lowest_ionisation_energies": [1.5e-15, 2.2e-15]}, "kT = 5 eV": {"value": 1.2e-14, "with_the_methods'_highest_and_lowest_ionisation_energies": [1.1e-14, 1.4e-14]}, "kT = 10 eV": {"value": 6.7e-14, "with_the_methods'_highest_and_lowest_ionisation_energies": [6.6e-14, 7.5e-14]}}, "on_G₀W₀'s_levels": {"G₀W₀_levels_[binding_eV,kinetic_eV,electrons,make-up]": [[11.2, 62.0, 6, "99% O 2p"], [11.8, 56.5, 6, "92% O 2p"], [12.5, 52.6, 4, "79% O 2p, 20% Zr 4d"], [16.5, 56.5, 8, "68% O 2p"], [29.7, 74.7, 8, "71% O 2s"], [37.8, 41.1, 6, "91% Zr 4p"], [60.8, 27.8, 2, "96% Zr 4s", "DFT's"], [522.2, 793.8, 8, "100% O 1s", "DFT's"]], "BEB_cross_section_Å²": {"12 eV": 0.198, "15 eV": 1.68, "20 eV": 4.31, "30 eV": 8.03, "50 eV": 11.6, "70 eV": 12.8, "100 eV": 13.0, "200 eV": 11.0, "500 eV": 6.79, "1000 eV": 4.2}, "its_peak": {"eV": 88, "Å²": 13.1}, "BEB_rate_coefficient_for_Maxwellian_electrons_m³_per_s": {"kT = 2 eV": 2.2e-16, "kT = 3 eV": 2.1e-15, "kT = 5 eV": 1.5e-14, "kT = 10 eV": 8.2e-14}, "agreement": "Its first level, at 11.16 eV, is 1% above ωB97M-V's vertical ionisation energy. Its peak is 14% above that on Hartree–Fock's levels, and its rate at kT = 3 eV is 36% above theirs."}, "in_ωB97M-V": {"dipole_moment_D": 0.07, "mean_polarisability_Å³": 8.4}, "atoms_in_ωB97X-D3(BJ)_Å": "Zr 0.000 0.000 0.000; O -1.914 0.210 -0.185; H -2.833 0.446 -0.118; O 0.750 1.605 0.775; H 1.225 2.265 1.268; O 0.376 -1.508 1.152; H 0.611 -2.355 1.516; O 0.786 -0.305 -1.741; H 1.021 -0.323 -2.662", "run_times": ["ωB97X-D3(BJ) relaxations of a neutral species, with its vibrations, and its single points in four functionals and with spin–orbit coupling, and its ions at that structure, its Hartree–Fock orbitals and its dipole in small fields, in PySCF (9 atoms): 839 s on 4 vCPUs (AMD EPYC).", "ωB97X-D3(BJ) single points of a neutral and its cation, with the neutral's Hartree–Fock orbitals and G0W0 levels, in PySCF (9 atoms): 52 s on 4 vCPUs (AMD EPYC)."]}